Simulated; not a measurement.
{"formula": "Zr2RuRh", "space_group": "P4/mmm", "property": "Bader charges", "method": {"name": "r²SCAN, with Bader's analysis of the density", "program": "our DFT code", "known_error": "In our tests on over 100 crystals, our DFT code's and VASP's mean charges of an element differed by 0.01 e in the median, and by about 0.3 e at most, in perchlorates, where our DFT code's match a calculation with all the electrons."}, "notes": ["A Bader charge is not an oxidation state: in a salt it's usually smaller, and in an alloy it also counts how the atoms share the space.", "Our own script averages the atoms' charges, and gives any maximum of the density on a bond between two like atoms of a non-metal or metalloid to those atoms.", "Electrons between the atoms, as in an electride, count as an atom's unless the density has a maximum there."], "structure": {"cell": {"a": 4.615, "c": 3.28}, "sites": [["Zr", "2e", 0, 0.5, 0.5], ["Ru", "1a", 0, 0, 0], ["Rh", "1c", 0.5, 0.5, 0]], "relaxed_in": "r²SCAN", "starting_structure": "a calculated one from the Alexandria database"}, "values": {"mean_charges_e": {"Zr": 1.56, "Ru": -1.55, "Rh": -1.56}, "mean_basin_volumes_Å3": {"Zr": 13.3, "Ru": 21.9, "Rh": 21.4}}, "ground_state": {"method": "r²SCAN", "program": "our DFT code", "energy_above_hull_meV_per_atom": 48, "magnetic_order": "none"}, "run_times": {"this_property": ["Our DFT code, r²SCAN single point with Bader charges (4 atoms, 2,800 k-points): 59 s on 4 vCPUs (Intel Xeon)."]}}